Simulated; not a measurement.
{"material": "amorphous SiO₂/largely crystalline HfO₂ with an oxide layer of 50% Ca and 50% Sn", "family": "dipole layers between amorphous silica and largely crystalline hafnia", "design": {"dopant": "Sn", "codopant": "Ca", "share": 50}, "added_cations_1e14_per_cm2": {"Ca": 3.63, "Sn": 3.63}, "method": "Learned potentials made this structure. NEP89 quenched the two films, and PET-MAD relaxed them, and then, with every mass set to 25 u, melted the middle of the stack at 5000 K, held it at 3200 K for 4.5 ps, cooled it to 1400 K in 9 ps and then to 100 K, and relaxed it. r²SCAN at 500 eV (PAW, Γ point, dipole correction) then relaxed it for up to 12 steps, towards 0.12 eV/Å. Atoms tagged 0 stayed where the potentials put them, and those tagged 2 moved as one body. The undoped stacks' and crystalline oxides' values were calculated beforehand in the DFT code, with the same PAW files. A threshold shift is the vacuum step of a blank, which is the same stack with a layer of HfO₂, less this stack's.", "check_against_measurements": "This method missed its check: for six elements, differences between mean shifts were 0.32 V off, where 0.25 was allowed and predicting no change gives 0.44. That supports a large change's direction, and not its size. The other quantities are unchecked. No measured shift was compared for Ca. No measured shift was compared for Sn.", "limits": "There is no silicon channel, gate metal or fixed charge, and the layer was put at the interface by hand. The potentials have no explicit long-range electrostatics. PET-MAD's energies favour large dipoles more than r²SCAN's do, so it probably exaggerates differences between layers. The slab's free faces can set its gap. The melt's height is fixed by an assumed volume for each oxide, which the added thickness mostly repeats.", "note": "This is one small glass. Its step scatters from glass to glass by 0.6 to 1.2 V, depending on the layer, so only the mean of many is a prediction. A state's shares are as the DFT code divides it among the atoms, and another division would give other shares.", "zero_of_the_shifts": "The blank only adds HfO₂ to HfO₂, which should shift nothing, yet its vacuum step lies 0.26 ± 0.05 V from that of the stack with no layer, for an unknown cause. So the zero of these shifts is unsure by about that much, and those from the blank were mostly more negative than the measured ones.", "threshold_shift_of_all_cells_V": {"mean": -0.522, "standard_error": 0.074, "cells": 123, "mean_from_the_stack_with_no_layer": -0.273}, "left_out_of_the_mean_because": "the gap was under 0.2 eV", "r2SCAN": {"vacuum_step_hafnia_less_silica_eV": -0.911, "slab_gap_eV": 0.034, "highest_filled_state_shares": {"O": 0.73, "Si": 0.03, "Hf": 0.0, "Sn": 0.23, "Ca": 0.01}, "lowest_empty_state_shares": {"O": 0.95, "Si": 0.0, "Hf": 0.03, "Sn": 0.01, "Ca": 0.0}, "threshold_shift_V": -0.609, "largest_force_left_eV_per_angstrom": 0.08, "dopants": {"Ca": {"effective_coordination_number": 4.83, "oxygen_bond_angstrom": 2.318, "share_of_its_oxygens_on_Si": 0.5, "share_of_its_oxygens_on_Hf": 0.62}, "Sn": {"effective_coordination_number": 3.98, "oxygen_bond_angstrom": 2.033, "share_of_its_oxygens_on_Si": 0.69, "share_of_its_oxygens_on_Hf": 0.25}}, "Si_O_Si_bridges": 40, "oxygens_on_one_Si": 16, "O_O_bonds": 0}, "structure_from_the_learned_potentials": {"cell_angstrom": [10.5, 10.5, 29.0], "elements": "O Si O Si O O O Si O O Si Si O O Si Si O Si O Si O O O O O O Si O O Si Si O Si O O O O O O O O O Si O Si Si Si Si O O O O O O O O Si Si O O O O Si Si O O Si O O O O Si O O Hf O Hf O O O O O O O Hf Hf O Hf O O O O O O O O O O O Hf O Hf O O O Hf Hf O Hf O Hf O O O O Hf O O O O O Hf Hf Hf O Hf O Hf O O O O O Hf Hf O Hf Hf Hf O Hf O Hf O Sn Ca O Sn Ca O O O O Ca Sn Ca O O O Sn O O O O", "tags": "10011010111001110001011000111001110010000001100101111000100010110011111012112111111111122212211122222221211122212221212122211111222121122221112211111111111111111111", "positions_angstrom": [[7.104, 10.334, 17.885], [8.084, 5.656, 6.597], [2.458, 1.23, 7.793], [0.601, 1.188, 12.143], [2.247, 7.479, 13.241], [4.621, 7.228, 5.502], [2.303, 3.185, 9.87], [8.967, 0.831, 7.181], [6.868, 10.018, 10.911], [4.147, 6.175, 9.918], [2.57, 3.455, 11.448], [7.81, 8.662, 6.798], [7.625, 8.585, 8.431], [8.686, 6.307, 10.887], [1.481, 6.523, 12.204], [6.57, 9.087, 9.6], [8.011, 5.58, 8.225], [2.859, 3.557, 5.764], [8.404, 7.239, 6.27], [8.919, 6.021, 12.501], [5.014, 1.647, 7.239], [9.455, 9.314, 10.728], [9.66, 1.854, 12.493], [6.356, 9.006, 6.166], [0.539, 3.223, 7.961], [4.599, 8.04, 7.965], [7.19, 3.515, 10.334], [8.725, 3.967, 9.88], [6.385, 4.91, 10.444], [5.016, 5.669, 5.916], [3.93, 6.607, 8.391], [7.991, 6.982, 13.372], [1.221, 7.399, 9.216], [2.149, 4.986, 12.18], [9.648, 1.973, 6.232], [4.716, 5.544, 7.494], [0.762, 0.675, 10.616], [10.43, 6.488, 8.949], [6.643, 5.344, 5.832], [5.637, 10.237, 8.755], [2.336, 6.854, 8.149], [2.965, 3.714, 7.375], [6.07, 1.26, 8.386], [7.301, 2.677, 11.77], [5.508, 6.226, 10.809], [10.417, 3.417, 6.442], [4.815, 8.59, 6.436], [5.054, 9.967, 14.784], [9.85, 0.458, 8.475], [6.132, 7.678, 10.339], [0.963, 6.472, 15.735], [1.725, 2.359, 12.282], [1.677, 7.124, 10.736], [3.967, 4.629, 5.169], [7.546, 1.38, 7.739], [0.984, 8.976, 9.041], [0.074, 7.665, 16.347], [3.644, 0.997, 6.651], [3.87, 9.921, 6.221], [9.304, 4.615, 6.212], [4.139, 3.578, 11.735], [1.226, 3.705, 5.46], [9.057, 5.607, 9.472], [8.465, 2.868, 12.996], [8.76, 9.914, 6.393], [3.258, 1.998, 5.404], [10.426, 10.06, 9.729], [5.164, 6.184, 12.38], [6.224, 2.431, 9.532], [10.471, 6.459, 12.703], [0.768, 10.437, 13.186], [2.073, 2.758, 8.327], [5.172, 5.177, 20.078], [3.341, 9.089, 22.009], [8.587, 3.753, 18.72], [5.082, 7.709, 20.085], [1.588, 7.975, 22.295], [1.617, 7.713, 20.147], [8.612, 7.755, 20.071], [6.962, 2.458, 18.281], [10.323, 10.03, 18.236], [0.083, 7.532, 18.02], [5.157, 2.477, 20.193], [7.011, 4.969, 18.16], [3.371, 1.081, 19.666], [0.023, 6.189, 19.634], [3.145, 10.28, 18.101], [10.339, 0.062, 23.398], [8.588, 4.159, 23.824], [5.086, 4.159, 23.831], [4.183, 5.484, 17.902], [8.59, 1.353, 23.773], [1.591, 9.413, 23.822], [2.262, 4.196, 16.518], [5.475, 8.703, 15.662], [5.218, 3.316, 16.525], [10.338, 9.089, 22.008], [8.587, 9.411, 23.824], [5.088, 6.602, 23.774], [3.34, 5.309, 23.4], [10.336, 1.312, 21.813], [3.341, 0.058, 23.4], [1.586, 6.603, 23.767], [8.685, 5.239, 20.084], [1.584, 1.355, 23.77], [10.277, 0.99, 19.73], [8.519, 8.999, 18.396], [9.987, 2.279, 18.186], [6.839, 0.06, 23.4], [3.341, 3.839, 22.009], [8.587, 2.724, 22.298], [8.526, 10.388, 19.993], [6.835, 3.84, 22.01], [3.34, 1.312, 21.818], [5.089, 9.41, 23.827], [1.306, 3.31, 18.102], [6.833, 6.563, 21.818], [1.583, 10.439, 20.084], [6.836, 9.091, 22.008], [1.455, 2.442, 20.05], [10.338, 6.561, 21.814], [8.587, 7.974, 22.298], [6.837, 5.308, 23.402], [1.615, 9.114, 18.554], [1.794, 5.172, 19.508], [3.469, 2.414, 16.087], [3.683, 9.831, 13.887], [3.506, 6.375, 19.642], [1.591, 4.161, 23.824], [3.34, 6.562, 21.816], [5.092, 1.353, 23.776], [4.158, 6.087, 14.946], [8.59, 6.6, 23.768], [5.262, 3.786, 18.501], [6.863, 6.41, 19.655], [10.34, 3.837, 22.008], [5.088, 7.972, 22.299], [1.59, 2.723, 22.296], [10.34, 5.309, 23.397], [2.944, 7.583, 17.845], [6.809, 0.997, 19.69], [8.591, 2.451, 20.273], [5.088, 2.722, 22.3], [6.837, 1.314, 21.816], [4.119, 4.831, 13.409], [6.805, 1.71, 16.136], [3.459, 2.652, 18.332], [2.862, 6.046, 16.454], [8.209, 9.134, 12.51], [10.244, 4.779, 18.109], [7.877, 2.499, 14.397], [4.76, 0.756, 15.741], [8.862, 4.44, 12.838], [6.987, 7.086, 15.658], [5.55, 0.87, 11.951], [5.087, 9.052, 17.976], [6.254, 10.33, 13.682], [5.095, 0.006, 19.776], [3.587, 3.186, 14.276], [1.896, 9.176, 14.173], [1.064, 8.994, 15.953], [1.67, 1.836, 16.744], [6.983, 7.623, 18.02], [9.031, 8.034, 16.113]]}, "structure_after_r2SCAN": {"cell_angstrom": [10.5, 10.5, 29.0], "elements": "O Si O Si O O O Si O O Si Si O O Si Si O Si O Si O O O O O O Si O O Si Si O Si O O O O O O O O O Si O Si Si Si Si O O O O O O O O Si Si O O O O Si Si O O Si O O O O Si O O Hf O Hf O O O O O O O Hf Hf O Hf O O O O O O O O O O O Hf O Hf O O O Hf Hf O Hf O Hf O O O O Hf O O O O O Hf Hf Hf O Hf O Hf O O O O O Hf Hf O Hf Hf Hf O Hf O Hf O Sn Ca O Sn Ca O O O O Ca Sn Ca O O O Sn O O O O", "tags": "10011010111001110001011000111001110010000001100101111000100010110011111012112111111111122212211122222221211122212221212122211111222121122221112211111111111111111111", "positions_angstrom": [[7.854, 10.353, 17.786], [8.084, 5.656, 6.597], [2.458, 1.23, 7.793], [0.891, 1.189, 12.031], [2.525, 7.498, 13.134], [4.621, 7.228, 5.502], [2.344, 3.25, 9.843], [8.967, 0.831, 7.181], [7.002, 10.07, 10.827], [4.212, 6.196, 9.915], [2.755, 3.494, 11.383], [7.81, 8.662, 6.798], [7.625, 8.585, 8.431], [8.799, 6.297, 10.925], [1.686, 6.515, 12.178], [6.591, 9.12, 9.57], [8.011, 5.58, 8.225], [2.859, 3.557, 5.764], [8.404, 7.239, 6.27], [9.152, 5.952, 12.51], [5.014, 1.647, 7.239], [9.598, 9.444, 10.793], [9.933, 1.85, 12.25], [6.356, 9.006, 6.166], [0.539, 3.223, 7.961], [4.599, 8.04, 7.965], [7.275, 3.508, 10.275], [8.81, 3.968, 9.837], [6.485, 4.913, 10.336], [5.016, 5.669, 5.916], [3.93, 6.607, 8.391], [8.244, 6.858, 13.456], [1.225, 7.4, 9.205], [2.382, 4.991, 12.178], [9.648, 1.973, 6.232], [4.716, 5.544, 7.494], [1.023, 0.679, 10.497], [10.43, 6.488, 8.949], [6.643, 5.344, 5.832], [5.637, 10.237, 8.755], [2.336, 6.854, 8.149], [2.965, 3.714, 7.375], [6.07, 1.26, 8.386], [7.47, 2.678, 11.713], [5.622, 6.235, 10.718], [10.417, 3.417, 6.442], [4.815, 8.59, 6.436], [5.582, 9.867, 14.722], [9.85, 0.458, 8.475], [6.213, 7.715, 10.333], [1.588, 6.404, 15.719], [2.007, 2.355, 12.243], [1.738, 7.099, 10.698], [3.967, 4.629, 5.169], [7.546, 1.38, 7.739], [0.984, 8.976, 9.041], [0.733, 7.638, 16.289], [3.644, 0.997, 6.651], [3.87, 9.921, 6.221], [9.304, 4.615, 6.212], [4.336, 3.601, 11.594], [1.226, 3.705, 5.46], [9.086, 5.61, 9.461], [8.749, 2.795, 12.839], [8.76, 9.914, 6.393], [3.258, 1.998, 5.404], [10.526, 10.124, 9.71], [5.412, 6.193, 12.302], [6.264, 2.417, 9.542], [10.693, 6.421, 12.73], [1.141, 10.477, 13.106], [2.073, 2.758, 8.327], [5.914, 5.175, 19.934], [4.122, 9.09, 21.911], [9.338, 3.78, 18.626], [5.828, 7.702, 19.967], [2.37, 7.976, 22.197], [2.39, 7.717, 20.036], [9.425, 7.726, 19.945], [7.738, 2.478, 18.166], [11.064, 10.073, 18.125], [0.809, 7.57, 17.956], [5.944, 2.495, 20.07], [7.757, 5.012, 18.03], [4.091, 1.11, 19.586], [0.723, 6.234, 19.578], [3.854, 10.361, 17.962], [11.121, 0.063, 23.299], [9.369, 4.161, 23.726], [5.868, 4.16, 23.733], [4.858, 5.454, 17.793], [9.372, 1.355, 23.674], [2.372, 9.415, 23.723], [2.979, 4.133, 16.434], [6.077, 8.609, 15.572], [5.975, 3.28, 16.403], [11.12, 9.091, 21.91], [9.369, 9.413, 23.725], [5.87, 6.604, 23.676], [4.122, 5.31, 23.302], [11.117, 1.314, 21.715], [4.122, 0.06, 23.302], [2.367, 6.605, 23.668], [9.408, 5.224, 20.009], [2.366, 1.356, 23.672], [11.024, 0.99, 19.649], [9.268, 8.999, 18.29], [10.795, 2.337, 18.139], [7.62, 0.061, 23.302], [4.123, 3.841, 21.911], [9.369, 2.725, 22.2], [9.285, 10.37, 19.89], [7.616, 3.842, 21.912], [4.122, 1.314, 21.72], [5.871, 9.412, 23.729], [2.058, 3.402, 18.122], [7.615, 6.564, 21.72], [2.339, 10.438, 19.977], [7.618, 9.092, 21.91], [2.258, 2.439, 19.969], [11.12, 6.563, 21.715], [9.369, 7.976, 22.199], [7.619, 5.31, 23.304], [2.339, 9.136, 18.442], [2.533, 5.178, 19.407], [4.259, 2.365, 15.998], [4.146, 9.794, 13.918], [4.204, 6.404, 19.554], [2.373, 4.163, 23.725], [4.122, 6.564, 21.718], [5.874, 1.355, 23.678], [4.62, 6.031, 14.806], [9.372, 6.602, 23.669], [6.02, 3.78, 18.362], [7.625, 6.422, 19.57], [11.121, 3.839, 21.91], [5.87, 7.974, 22.2], [2.372, 2.725, 22.198], [11.121, 5.311, 23.298], [3.661, 7.597, 17.752], [7.611, 1.024, 19.594], [9.338, 2.434, 20.156], [5.869, 2.724, 22.202], [7.619, 1.316, 21.718], [4.454, 4.788, 13.283], [7.532, 1.559, 16.09], [4.204, 2.662, 18.231], [3.486, 6.058, 16.385], [8.236, 8.916, 12.373], [10.988, 4.84, 18.044], [8.262, 2.324, 14.238], [5.433, 0.663, 15.711], [9.131, 4.366, 12.766], [7.613, 6.951, 15.711], [5.83, 0.922, 11.978], [5.826, 9.091, 17.853], [6.672, 10.242, 13.542], [5.834, 0.062, 19.684], [4.273, 3.071, 14.169], [2.315, 9.222, 14.017], [1.698, 8.956, 15.872], [2.378, 1.864, 16.624], [7.696, 7.671, 17.976], [9.683, 7.999, 16.098]]}, "run_times": ["melt and quench of 2 cells with the learned potential PET-MAD, 64 runs (164 atoms): 2,916 to 5,098 s each on 4 vCPUs (AMD EPYC, Intel Xeon).", "r²SCAN relaxation, 128 runs (164 atoms): 119 to 1,020 s each on 16 vCPUs (AMD EPYC, Intel Xeon).", "HSE06 single point, 2 runs (164 atoms): 821 to 843 s each on 16 vCPUs (Intel Xeon)."]}